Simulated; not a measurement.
{"formula": "Y2Ir3Zn", "space_group": "R-3m", "property": "Bader charges", "method": {"name": "r²SCAN, with Bader's analysis of the density", "program": "our DFT code", "known_error": "In our tests on over 100 crystals, our DFT code's and VASP's mean charges of an element differed by 0.01 e in the median, and by about 0.3 e at most, in perchlorates, where our DFT code's match a calculation with all the electrons."}, "notes": ["A Bader charge is not an oxidation state: in a salt it's usually smaller, and in an alloy it also counts how the atoms share the space.", "Our own script averages the atoms' charges, and gives any maximum of the density on a bond between two like atoms of a non-metal or metalloid to those atoms.", "Electrons between the atoms, as in an electride, count as an atom's unless the density has a maximum there.", "The values leave out spin–orbit coupling."], "caution": "The crystal's structure or ground state is in some doubt; see the notes after the results.", "values": {"mean_charges_e": {"Y": 1.67, "Ir": -1.19, "Zn": 0.23}, "mean_basin_volumes_Å3": {"Y": 14.3, "Ir": 21.8, "Zn": 12.3}}, "structure": {"cell": {"a": 5.498, "c": 12.183}, "sites": [["Y", "6c", 0, 0, 0.3733], ["Ir", "9d", 0.5, 0, 0.5], ["Zn", "3a", 0, 0, 0]], "relaxed_in": "r²SCAN", "starting_structure": "a calculated one from the Alexandria database"}, "ground_state": {"method": "r²SCAN", "program": "our DFT code", "energy_above_hull_meV_per_atom": 27, "magnetic_order": "none"}, "notes_on_the_results": {"notes": ["The remaining notes are on the crystal's structure and ground state.", "Spin–orbit coupling takes the ground state's density of states at the Fermi level from 0.64 to 0.79 per eV per atom. So large a change may come from a sharp peak, and is then unreliable."]}, "run_times": {"this_property": ["Our DFT code, r²SCAN single point with Bader charges (6 atoms, 1,024 k-points): 18 s on 4 vCPUs (AMD EPYC)."]}}